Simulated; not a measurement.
{"formula": "SrInAlF6", "space_group": "P312", "property": "band gap", "method": {"name": "HSE06, without phonons or spin–orbit coupling, but for the values that name the coupling", "program": "dft"}, "notes": ["HSE06's band edges were sought on its k-mesh, at points where the ground state's bands lie at or near their edges, and where its own levels pointed to a narrower gap. So a place that symmetry doesn't fix is usually taken from those bands, and is only rough.", "Coordinates of k are in the reciprocal axes of the conventional cell."], "structure": {"cell": {"a": 5.836, "c": 5.395}, "sites": [["Sr", "1a", 0, 0, 0], ["In", "1d", "1/3", "2/3", 0.5], ["Al", "1e", "2/3", "1/3", 0], ["F", "6l", 0.4063, 0.0798, 0.8085]], "relaxed_in": "r²SCAN", "starting_structure": "a calculated one from the Alexandria database"}, "values": {"band_gap_eV": 5.06, "gap_type": "indirect", "valence_top_at": "near k = (0.34, 0.32, 0.17)", "conduction_bottom_at": "M", "least_direct_gap_eV": 5.19, "least_direct_gap_at": "M", "band_gap_with_spin_orbit_eV": 5.04}, "ground_state": {"method": "r²SCAN", "program": "dft", "energy_above_hull_meV_per_atom": 128, "band_gap_eV": 4.33, "magnetic_order": "none"}, "notes_on_the_results": {"notes": ["The gap with spin–orbit coupling is HSE06's, less the 0.02 eV that the coupling takes from the gap in r²SCAN on this structure."], "on_the_method": {"known_error": "In our tests on ten ionic halides to which it gave 4 to 6 eV, HSE06 was 1.1 to 2.6 eV narrower than the measured band gap."}}, "run_times": {"this_property": ["HSE06 single point with band energies (9 atoms, 4×4×4 k-mesh, bands at 1 k-point): 15 s on 16 vCPUs (AMD EPYC).", "r²SCAN+SOC single point with band energies (9 atoms, 80 k-points, with a search for the band edges over many further k-points): 13 s on 16 vCPUs (AMD EPYC).", "Together these used 7.5 vCPU-minutes.", "Of these, the runs added for a study of the band edges with spin–orbit coupling (methods run: r²SCAN+SOC) used 3.5 vCPU-minutes.", "A calculation may also rest on runs that weren't added for it."]}}